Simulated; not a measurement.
{"formula": "EuO", "space_group": "Fm-3m", "property": "sound speeds, the Debye temperature, and rough estimates of the thermal conductivity", "method": {"name": "Christoffel's equation for sound, starting from the crystal as relaxed in revPBE", "program": "dft", "run_in": "revPBE", "by_quantity": ["Debye temperature, longitudinal speed of sound, transverse speed of sound: revPBE, from the elastic constants"], "in_general": "The elastic constants, from strained cells in the ground state's own method, give the speeds and the Debye temperature. Cahill's model gives the conductivity of a glass, and Slack's formula a rough one for the crystal, with no scattering calculated and the anharmonicity guessed from Poisson's ratio. In our test on 51 measured crystals, with r²SCAN's elastic constants, Slack's was typically off by a factor of 2.6, either way. The ground state's own program gives the stresses. Our own scripts fit the elastic constants to them, and apply the published formulas.", "caveats": ["The ground state's runs didn't search the filling of the open d or f shell, so a state of lower energy, perhaps with a gap, may have been missed."]}, "values": {"longitudinal_sound_speed_of_a_polycrystal_in_km/s": 4.46, "shear_sound_speed_of_a_polycrystal_in_km/s": 2.65, "Debye_mean_of_the_sound_speeds_in_km/s": 2.93, "highest_sound_speed_in_any_direction_in_km/s": 4.57, "lowest_sound_speed_in_any_direction_in_km/s": 2.55, "acoustic_impedance_of_a_polycrystal_in_MRayl": 37.2, "Debye_temperature_from_the_elastic_constants_in_K": 341, "least_lattice_thermal_conductivity_at_300_K_by_Cahill's_model_in_W/(m_K)": 0.77, "lattice_thermal_conductivity_at_300_K_by_Slack's_formula_in_W/(m_K)": null}, "structure": {"cell": {"a": 5.115}, "sites": [["Eu", "4a", 0, 0, 0], ["O", "4b", 0.5, 0.5, 0.5]], "relaxed_in": "revPBE", "starting_structure": "a measured one from the Crystallography Open Database"}, "notes_on_the_results": {"notes": ["Sound, from the elastic constants by the DFT code's revPBE: in a polycrystal 4.46 km/s lengthwise and 2.65 in shear, from a bulk modulus of 87.8 GPa, a shear modulus of 58.4 GPa and a density of 8.34 g/cm³. Its acoustic impedance is 37.2 MRayl.", "The three waves' speeds in km/s are 4.57, 2.55 and 2.55 along a. Over all directions they range from 2.55 to 4.57.", "Debye temperature: 341 K, from a mean speed of 2.93 km/s, which is over the single crystal's directions and weights the slowest waves most.", "Cahill's model gives 0.77 W/(m K) at 300 K for the conductivity that its lattice would have as a glass, which is roughly the least that it could have.", "In revPBE it is a metal, whose electrons carry and scatter heat, so Slack's estimate is left out."]}, "run_times": {"this_calculation": ["revPBE relaxation in a fixed cell for the elastic constants, 2 runs (2 atoms, 23×23×23 k-mesh, spin-polarised, 1 step): 14 to 15 s each on 16 vCPUs (Intel Xeon).", "revPBE relaxation in a fixed cell for the elastic constants (2 atoms, 23×23×23 k-mesh, spin-polarised, 1 step): 11 s on 4 vCPUs (Intel Xeon).", "Together these used 8.5 vCPU-minutes."]}}